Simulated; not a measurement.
{"subject": "Diffusion of one Ti adatom on Cu(111) under 1.5% of biaxial compression", "series": ["Adatoms on Cu(111) under 1.5% of biaxial compression, in which the adatom changes", "Ti adatoms on Cu(111), under strain, in which the biaxial strain changes"], "substrate": "The cell has Cu₆₄ and one adatom, in 9.92 × 9.92 Å at 60°, and is 21.7 Å high. It was cut from the fcc crystal (a = 3.561 Å in r²SCAN+rVV10), with close-packed rows along x, and its lowest 32 atoms are held. The clean slab was relaxed in each semilocal method, also from one random shake, which found nothing lower by over 0.02 eV. No other reconstruction was tried, whatever the real face does.", "method": {"r²SCAN+rVV10": "Plane-wave PAW in the DFT code, with a cutoff of 450 eV (the middle of a smooth one), 3 × 3 k-points centred on Γ, Gaussian smearing of 0.15 eV extrapolated to zero, and a dipole correction. Spin is collinear, with a free moment. Each site and saddle is converged to 0.03 eV/Å on DFT's own forces, and each saddle's DFT curvature along its path is negative or nearly zero, unless a doubt says otherwise. Forces had an SCF tolerance of 1e-6 eV an atom, which is looser than the default. Each energy had the default, and the program's search for lower electronic states.", "PBEsol": "Converged in the same way at its own lattice constant (+0.1%), with a cutoff of 420 eV. Its points began at r²SCAN+rVV10's, and it had no search of its own for other sites or paths.", "RPBE": "Converged in the same way at its own lattice constant (+3.2%), with a cutoff of 420 eV. r²SCAN+rVV10's points didn't give its barriers, so it had a search of its own, from those paths.", "search": "The learned potential PET-MAD-S v1.6.0 and then PET-OMat-S v1.0.0, corrected to this case's 19 r²SCAN+rVV10 points, proposed the structures. From 6 unlike places it found 2 sites and traced 2 paths between sites, and 6 exchanges with one surface atom, of which DFT followed the lowest if it came within about 0.6 eV of the hops. Every energy here is DFT's, but which sites a saddle joins, and the stability of each point in other directions, rest on that corrected potential. An exchange that DFT didn't follow can still end far below the adatom's lowest site.", "left_out": "The energies have no zero-point or thermal part, and no spin–orbit coupling. The cell is neutral, and the surface has no defects but those named."}, "known_errors": ["No measurement on a strained, capped, alloyed or partly covered metal was compared. Against 87 measured barriers on flat faces, mostly of metals, r²SCAN+rVV10's median error is 26% (0.08 eV), more often too high than too low, which misses our mark of 20%. Between cases that share an adatom or a substrate and differ by over 0.1 eV, it has the right order in 169 of 186 pairs, with a mean error of 47% of the mean difference. The measurements have errors too, and those of different laboratories sometimes differ severalfold. On the 67 that all three have, the median errors are 25% in r²SCAN+rVV10, 26% in PBEsol and 19% in RPBE.", "Against 26 measured adsorption energies of metal atoms, nearly all on metals, r²SCAN+rVV10's median error is 26% (0.53 eV; always guessing the measured median gives 15%), and it binds too strongly in 21. That misses our mark of 10%.", "A harder search from other starts, begun on another potential, was made for 24 random cases of this sort. It changed none of 31 barriers by over 0.03 eV, and 2 more had a value in only one of the searches. Rearranged structures are only met by chance, and it met one over 0.1 eV below the usual search's lowest in 1 of those cases. In one its lowest site was 1.6 eV (20%) higher.", "In 15 random cases on flat metals, two more layers with a finer k-mesh and more vacuum changed barriers by a mean of 0.01 eV (2% of their mean size) and at most 0.03 eV, and adsorption energies by a mean of 0.04 eV (1% or less of their mean size) and at most 0.14 eV. In 1 case the larger cell gave no barrier. In one more the two cells' lowest sites were unlike structures, 2.8 eV apart.", "In 11 random cases on flat metals, a wider cell changed barriers by a mean of 0.01 eV (3% of their mean size) and at most 0.07 eV, and adsorption energies by a mean of 0.04 eV (1% of their mean size) and at most 0.11 eV. In one more the two cells' lowest sites were unlike structures, 1.1 eV apart."], "meanings": "An adsorption energy is from the clean slab and the free atom, and is negative where the atom binds. A barrier for hopping is the highest saddle on the lowest route that was found from the adatom's lowest site to a copy of it, less that site's energy. A structure counts as rearranged, and not as a site, if an atom of the slab has left its place, or if the adatom lies over 2 Å below where it would touch the slab from above (by covalent radii).", "energies_eV": {"barrier for hopping, in the easiest direction": {"r²SCAN+rVV10": 0.002, "PBEsol": 0.01, "RPBE": 0.004}, "adsorption energy": {"r²SCAN+rVV10": -3.402, "PBEsol": -3.836, "RPBE": -2.898}}, "agreement_between_methods": ["The barrier for hopping spans 0.008 eV among these 3 methods.", "The adsorption energy spans 0.938 eV among these 3 methods, or 28% of their mean size.", "They agree on the sign of each energy that more than one of them gives."], "rates_per_second": {"about": "At 25, 100, 250 and 400 °C, for crossing one copy of that saddle from the site that its barrier counts from, by transition-state theory with no tunnelling or recrossing. Every method takes r²SCAN+rVV10's prefactors, which treat the adatom alone, on a held slab, as a quantum harmonic oscillator. The prefactors haven't been checked against measurements, and an error of 0.1 eV in a barrier changes a rate 49-fold at 25 °C and 5.6-fold at 400 °C.", "hopping, in the easiest direction": {"prefactor": "2.0e12, 2.0e12, 2.0e12, 2.0e12 (from vibrations of 2.0, 2.6 and 6.3 THz at the site, and 2.5 and 6.3 THz across the saddle)", "note": "The barrier is under 3 kT from 25 °C in r²SCAN+rVV10, PBEsol and RPBE. The motion is then no longer by separate hops, and the rate is only a scale.", "r²SCAN+rVV10": "1.9e12, 1.9e12, 1.9e12, 1.9e12", "PBEsol": "1.4e12, 1.5e12, 1.6e12, 1.7e12", "RPBE": "1.7e12, 1.8e12, 1.8e12, 1.9e12", "fastest_over_slowest": "1.4, 1.3, 1.2, 1.1"}}, "routes_in_r²SCAN+rVV10": {"barrier for hopping, in the easiest direction": "Routes of this height span the whole plane. On the corrected potential one of them has 3 moves, of 1.2, 0.5 and 1.0 Å, and advances by (1.2, -2.2) Å."}, "sites_and_saddles_in_r²SCAN+rVV10": {"lowest site": {"place": "an hcp hollow (above an atom of the second layer)", "nearest_neighbours_A": "1 Cu at 2.45, 1 Cu at 2.46, 1 Cu at 2.52", "height_over_the_clean_slab's_outermost_atom_A": 1.93, "most_displaced_atom_of_the_slab": "Cu, by 0.09 Å", "adatom's_Bader_charge_e": 0.98, "adatom's_Hirshfeld_moment_muB": 1.89, "cell's_moment_muB": 2.12, "change_in_the_work_function_eV": -1.27, "atoms_around_the_adatom_A": "Ti 0.00 0.00 0.00; Cu -1.28 0.60 -2.01; Cu 1.29 0.60 -2.00; Cu 0.01 -1.59 -1.95; Cu 0.01 2.70 -1.87; Cu -2.46 -1.56 -1.89; Cu 2.48 -1.56 -1.89; Cu 0.01 -0.13 -4.02; Cu -2.47 2.74 -1.92; Cu 2.49 2.74 -1.92"}, "saddle of the hop": {"energy_over_the_lowest_site_eV": 0.002, "place": "an fcc hollow (above no atom of the second layer)", "nearest_neighbours_A": "2 Cu at 2.46, 1 Cu at 2.53", "height_over_the_clean_slab's_outermost_atom_A": 1.94, "most_displaced_atom_of_the_slab": "Cu, by 0.09 Å", "adatom's_Bader_charge_e": 0.98, "adatom's_Hirshfeld_moment_muB": 1.9, "cell's_moment_muB": 2.15, "change_in_the_work_function_eV": -1.28, "adatom's_rough_share_of_the_motion_along_the_path": 0.88, "atoms_around_the_adatom_A": "Ti 0.00 0.00 0.00; Cu 0.13 1.40 -2.01; Cu -1.15 -0.82 -2.01; Cu 1.38 -0.80 -1.96; Cu -2.34 1.34 -1.87; Cu 2.59 1.35 -1.88; Cu 0.12 -2.93 -1.88; Cu -1.12 3.51 -1.92; Cu -3.60 -0.79 -1.93"}}, "in_the_other_searches": {"RPBE": {"lowest site": {"place": "a bridge", "nearest_neighbours_A": "2 Cu at 2.45, 1 Cu at 2.82, 1 Cu at 2.83", "size_of_the_adatom's_moment_muB": 1.87}, "saddle of the easiest hop": {"place": "an fcc hollow (above no atom of the second layer)", "nearest_neighbours_A": "2 Cu at 2.49, 1 Cu at 2.55", "size_of_the_adatom's_moment_muB": 1.91}}}, "clean_surface": {"work_function_eV": {"r²SCAN+rVV10": 4.97, "PBEsol": 4.97, "RPBE": 4.64}, "top_layer's_d_band_centre_from_the_Fermi_level_eV": {"r²SCAN+rVV10": {"Cu": -2.69}}}, "free_atom": {"moment_muB": {"r²SCAN+rVV10": 4.0, "PBEsol": 4.0, "RPBE": 3.7}, "note": "Each is that method's lowest state, while the real atom has 2 unpaired electrons (by ASE's table)."}, "run_times": ["r²SCAN+rVV10 relaxation of a bulk metal in the DFT code (1 atoms): 8 s on 8 vCPUs (AMD EPYC).", "r²SCAN+rVV10 relaxation of a clean slab (64 atoms): 375 s on 16 vCPUs (AMD EPYC).", "search for sites and paths on the learned potential PET-MAD-S v1.6.0 (65 atoms): 856 s on 8 vCPUs (AMD EPYC).", "r²SCAN+rVV10 single points that steer the search in the DFT code, 4 runs (65 atoms): 13 to 22 s each on one H100.", "search for sites and paths on the learned potential PET-OMat-S v1.0.0, corrected to the DFT points so far, 6 runs (65 atoms): 72 to 246 s each on 8 vCPUs (AMD EPYC, Intel Xeon).", "r²SCAN+rVV10 points that settle a minimum, and its search for lower states, in the DFT code, 2 runs (65 atoms): 33 to 54 s each on one H100.", "r²SCAN+rVV10 points that settle a saddle, and its search for lower states, in the DFT code, 3 runs (65 atoms): 37 to 51 s each on one H100.", "r²SCAN+rVV10 single point of a clean slab, with the search for lower states, in the DFT code (64 atoms): 268 s on 16 vCPUs (AMD EPYC).", "r²SCAN+rVV10 states of a free atom in the DFT code (1 atoms): 146 s on 8 vCPUs (AMD EPYC).", "r²SCAN+rVV10 single points for the adatom's vibrations in the DFT code, 2 runs (65 atoms): 35 to 36 s each on one H100.", "PBEsol relaxation of a bulk metal in the DFT code (1 atoms): 7 s on 8 vCPUs (AMD EPYC).", "PBEsol relaxation of a clean slab, 2 runs (64 atoms): 14 to 215 s each on 16 vCPUs (AMD EPYC).", "PBEsol single point of a clean slab, with the search for lower states, in the DFT code (64 atoms): 183 s on 16 vCPUs (AMD EPYC).", "PBEsol states of a free atom in the DFT code (1 atoms): 24 s on 8 vCPUs (AMD EPYC).", "PBEsol points that settle a minimum, and its search for lower states, in the DFT code, 2 runs (65 atoms): 31 to 38 s each on one H100.", "PBEsol points that settle a saddle, and its search for lower states, in the DFT code, 2 runs (65 atoms): 36 to 53 s each on one H100.", "RPBE relaxation of a bulk metal in the DFT code (1 atoms): 6 s on 8 vCPUs (AMD EPYC).", "RPBE relaxation of a clean slab, 2 runs (64 atoms): 24 to 195 s each on 16 vCPUs (AMD EPYC).", "RPBE single point of a clean slab, with the search for lower states, in the DFT code (64 atoms): 233 s on 16 vCPUs (AMD EPYC).", "RPBE states of a free atom in the DFT code (1 atoms): 65 s on 8 vCPUs (AMD EPYC).", "RPBE points that settle a minimum, and its search for lower states, in the DFT code, 4 runs (65 atoms): 26 to 48 s each on one H100.", "RPBE points that settle a saddle, and its search for lower states, in the DFT code, 2 runs (65 atoms): 31 to 33 s each on one H100.", "RPBE single points that steer the search in the DFT code, 2 runs (65 atoms): 12 to 14 s each on one H100."]}